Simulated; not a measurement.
{"formula": "In2TeSe4", "space_group": "I4/m", "property": "Seebeck coefficient against doping and temperature", "of": {"carriers": "electrons"}, "method": {"name": "Boltzmann equation at a constant relaxation time, on HSE06's bands with spin–orbit coupling, as our own script fitted them to its levels and r²SCAN's", "program": "The DFT code and BoltzTraP2 26.3.1"}, "notes": ["BoltzTraP2 interpolated the bands from 525 k-points that symmetry leaves distinct, and misses further points near the edges by about 1 meV.", "Each mass is that of one parabolic band with as many electrons and the same conductivity or Seebeck coefficient.", "The values without an axis are for grains of all orientations side by side.", "While one sign of carrier conducts, the coefficient depends on how the relaxation time changes with energy, and not on its length. The second set of values has scattering in proportion to the density of states, which in doped crystals missed measurements by more, nearly always falling short, and sometimes had the wrong sign.", "Doping only moves the Fermi level in the static crystal's bands, which is crude at 10²¹ per cm³. Phonon drag and polarons are left out, and whether the crystal can be so doped or so heated isn't calculated.", "The remaining notes are on the crystal's structure and ground state.", "The gap in r²SCAN+rVV10 is typically 20 to 30% too narrow, by our tests."], "caution": "Some of these results are doubtful; see the notes after them.", "values": {"net_doping_per_cm3": [1e+18, 1e+19, 1e+20, 1e+21], "seebeck_coefficient_microvolt_per_K": {"300 K": [-420, -229, -80, -35], "600 K": [-516, -320, -145, -64], "900 K": [-579, -382, -199, -90]}, "seebeck_coefficient_with_scattering_by_density_of_states_microvolt_per_K": {"300 K": [-365, -178, -39, 44], "600 K": [-454, -259, -88, 29], "900 K": [-509, -312, -129, 11]}, "seebeck_coefficient_by_axis_microvolt_per_K": {"a": {"300 K": [-419, -227, -77, -32], "600 K": [-512, -316, -140, -64], "900 K": [-575, -378, -195, -91]}, "c": {"300 K": [-423, -232, -85, -39], "600 K": [-523, -327, -153, -65], "900 K": [-588, -391, -207, -87]}}, "conductivity_over_relaxation_time_1e18_per_ohm_m_s": {"300 K": [0.12, 1.2, 10, 62], "600 K": [0.11, 1.1, 9.6, 59], "900 K": [0.093, 0.92, 8.5, 54]}, "conductivity_over_relaxation_time_by_axis_1e18_per_ohm_m_s": {"a": {"300 K": [0.12, 1.2, 10, 56], "600 K": [0.11, 1.1, 9.5, 54], "900 K": [0.092, 0.91, 8.3, 50]}, "c": {"300 K": [0.11, 1.1, 10, 73], "600 K": [0.11, 1.1, 9.9, 69], "900 K": [0.096, 0.95, 9.0, 62]}}, "fermi_level_above_the_conduction_band_bottom_eV": {"300 K": [-0.06, 0.01, 0.12, 0.44], "600 K": [-0.18, -0.06, 0.1, 0.41], "900 K": [-0.33, -0.15, 0.06, 0.37]}, "conductivity_mass_in_electron_masses": {"300 K": [0.23, 0.24, 0.27, 0.46], "600 K": [0.26, 0.27, 0.29, 0.48], "900 K": [0.3, 0.31, 0.33, 0.52]}, "seebeck_mass_in_electron_masses": {"300 K": [0.57, 0.57, 0.6, 1.2], "600 K": [0.59, 0.6, 0.62, 1.1], "900 K": [0.65, 0.65, 0.68, 1.1]}, "highest_power_factor_over_relaxation_time_1e10_W_per_m_K2_s": {"300 K": 7.5, "600 K": 24, "900 K": 44}, "doping_at_that_power_factor_per_cm3": {"300 K": 4e+19, "600 K": 1e+21, "900 K": 1e+21}, "seebeck_coefficient_at_that_power_factor_microvolt_per_K": {"300 K": -136, "600 K": -64, "900 K": -90}, "with_a_coefficient_of_at_least_100_microvolt_per_K": {"highest_power_factor_over_relaxation_time_1e10_W_per_m_K2_s": {"600 K": 20, "900 K": 41}, "doping_at_that_power_factor_per_cm3": {"600 K": 1e+20, "900 K": 7e+20}, "seebeck_coefficient_at_that_power_factor_microvolt_per_K": {"600 K": -140, "900 K": -101}}, "gap_of_these_bands_eV": 2.04}, "structure": {"cell": {"a": 7.566, "c": 6.965}, "sites": [["In", "4d", 0, 0.5, 0.25], ["Te", "2a", 0, 0, 0], ["Se", "8h", 0.1891, 0.3236, 0]], "relaxed_in": "r²SCAN+rVV10", "starting_structure": "a calculated one from the Alexandria database"}, "ground_state": {"method": "r²SCAN+rVV10", "program": "dft", "energy_above_hull_meV_per_atom": 0, "magnetic_order": "none"}, "notes_on_the_results": {"notes": ["The bands are r²SCAN's, corrected by a fit to HSE06's own levels at 48 k-points. Near the edges the fit misses a point that is left out of it by about 11 meV, on average.", "The bands have a gap of 2.04 eV, against a gap of 1.66 eV in r²SCAN with spin–orbit coupling.", "Within 0.3 eV of their bottom, the conduction bands have minima at a point near k = (0.25, 0.14, 0) (4 valleys). Here k is in the reciprocal axes of the conventional cell. Valleys with a barrier of under 15 meV between them count as one.", "The highest power factor is sought among the dopings of 10¹⁷ to 10²¹ per cm³ that give the coefficient the carriers' own sign, and leave the Fermi level within 0.5 eV of the gap. At 600 and 900 K it is still rising at one of those limits. At 600 and 900 K its coefficient is under 100 μV/K in size, so the carriers' own conduction of heat would leave a poor thermoelectric."], "on_the_method": {"known_error": "In our only tests with gaps over 1 eV in r²SCAN, on three oxides and TiCoSb, whose gaps reach 2.2 eV, it fell short of all 14 measured coefficients, typically by a third."}}, "run_times": {"this_property": ["r²SCAN single point, 2 runs (7 atoms): 5 s (45 k-points) and 33 s (192 k-points) on 4 vCPUs (Intel Xeon Platinum 8488C).", "r²SCAN single point with band energies, 4 runs (7 atoms, 45 k-points): from 5 s (bands at 43 k-points) to 15 s (bands at 57 k-points) on 4 vCPUs, summing to 40 s.", "r²SCAN+SOC single point with band energies, 8 runs (7 atoms, 45 k-points): from 8 s (bands at 21 k-points) to 32 s (bands at 130 k-points) on 16 vCPUs (AMD EPYC), summing to 2.6 min.", "r²SCAN+SOC single point with band energies, 2 runs (7 atoms, 45 k-points): 15 s (bands at 6 k-points) and 15 s (bands at 8 k-points) on 4 vCPUs (AMD EPYC).", "Gaussian-process model of a hybrid's correction to the bands, 4 runs: 2 s each on 4 vCPUs (AMD EPYC), summing to 8 s.", "HSE06+SOC single point with band energies, 3 runs (7 atoms, 3×3×3 k-mesh, light settings): from 81 s (bands at 12 k-points) to 1.9 min (bands at 18 k-points) on 16 vCPUs (AMD EPYC), summing to 4.7 min.", "BoltzTraP2, band interpolation and Boltzmann transport (7 atoms, 8 bands, 525 irreducible k-points): 16 s on 4 vCPUs (AMD EPYC).", "BoltzTraP2, band interpolation and search for valleys (7 atoms, 8 bands, 525 irreducible k-points): 13 s on 4 vCPUs (AMD EPYC).", "Together these used 2.1 vCPU-hours."]}}